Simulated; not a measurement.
{"formula": "Cs2Pd(N3)4", "space_group": "P2_1/c", "property": "point defect", "of": {"defect": "Cs vacancy"}, "method": {"name": "HSE06 supercell at one k-point, with the atoms held where r²SCAN left them after a search in PBEsol, and corrected for its size", "program": "VASP 6.6.1, with our DFT code for the band gap and the permittivities, and pydefect 0.10.1 for the correction", "known_error": "This sort of defect wasn't checked systematically, but donors' levels deeper than 0.1 eV were 0.3 eV from measured ones on average, and anion vacancies' 0.5 eV; it binds localised holes less deeply than our study in r²SCAN, by up to 2 eV in the widest gaps."}, "notes": ["Charges from +3 to −1 were calculated, in a supercell of 60 atoms whose images lie 10.2 Å apart. There, at one mean-value k-point, away from Γ, VASP relaxed eight defect structures with PBEsol, and then, with r²SCAN, the best at each charge that the defect held. A relaxation stops, often at its first step in the second functional, once it is predicted to gain under 4 meV more in the first or 8 meV in the second, and that gain is counted. One that runs out of steps may have up to 50 meV left. The size correction (after Kumagai and Oba) uses a static permittivity of 4.9 to 9.6 by axis.", "In such a compound of Pd, HSE06's gap may be too wide as well as too narrow, and the levels' depths err with it.", "The remaining notes are on the crystal's structure and ground state.", "r²SCAN makes azides too stable beside N₂. So an azide can seem stable though the real one would release energy by giving off N₂.", "The gap in r²SCAN is typically 20 to 30% too narrow, by our tests."], "caution": "Some of these results are doubtful; see the notes after them.", "structure": {"cell": {"a": 7.158, "b": 7.331, "c": 11, "beta": 104.83}, "sites": [["Cs", "4e", 0.2901, 0.161, 0.3184], ["Pd", "2a", 0, 0, 0], ["N", "4e", 0.1336, 0.5731, 0.3649], ["N", "4e", 0.1585, 0.6794, 0.6265], ["N", "4e", 0.1928, 0.6685, 0.0993], ["N", "4e", 0.2343, 0.5198, 0.0825], ["N", "4e", 0.2935, 0.6348, 0.3887], ["N", "4e", 0.4471, 0.6945, 0.4025]], "relaxed_in": "r²SCAN", "starting_structure": "a calculated one from the Open Quantum Materials Database"}, "values": {"host_band_gap_eV": 3.0, "stable_charges": [0, -1], "further_charges_may_be_stable": true, "transition_levels": [{"charges": "0/-1", "above_valence_band_eV": null, "below_conduction_band_eV": null}]}, "ground_state": {"method": "r²SCAN", "program": "our DFT code", "energy_above_hull_meV_per_atom": 285, "magnetic_order": "none"}, "notes_on_the_results": {"notes": ["VASP then ran HSE06 on two of the defect's structures and on the perfect cell, with the atoms held. Those are the states that were stable in r²SCAN or might become so, and the hybrid hasn't tested any other charge. The valence-band top is the perfect cell's highest level, moved by r²SCAN's step from its k-point to the true top, and the gap of 3.0 eV is HSE06's by our DFT code.", "As the Fermi level rises through the gap, the defect's charge goes from 0 to −1. (0/−1) isn't settled: at a charge of 0, the study in r²SCAN, with self-interaction taken out, traps its hole, and the hybrid binds it less than that study does, and by under 0.6 eV if at all, on a structure from that study. It isn't known whether the defect can turn positive.", "Counting from the valence-band top, the study from r²SCAN's energies, in the same gap, has (0/−1) at 1.10 eV. That study's energy at a charge of 0 isn't plain r²SCAN's, whose self-interaction tends to spread a carrier. The trapped hole's energy is taken from its orbital, as calculated in the same structure without that carrier.", "At a charge of −1, its 14 nearest N (at first 3.25 to 3.93 Å away) move by up to 0.3 Å outwards, and its nearest Pd (at first 3.77 Å away) moves by under 0.05 Å on average.", "In HSE06 some of the charge is in a band at a charge of 0, so that state is left out.", "With self-interaction taken out, the study in r²SCAN traps a hole 1.10 eV from the valence-band top, at a charge of 0. Methods can differ by half an eV or more on such a carrier, even on one structure.", "These further numbers aren't settled. A state at a charge of 0 isn't counted, since some of the charge is in a band. If it is counted, then by HSE06's own states, at 0 and −1, (0/−1) lies 0.38 eV above the valence-band top. The energy of so spread a hole depends on the cell. At its one k-point, the perfect crystal's highest filled level lies 0.04 eV below the valence-band top, and the hole gains up to 0.12 eV by exchange with itself.", "No starting structure put a second hole into the first one's distortion, so a state with two may lie lower than any here, which would deepen its level or add one."]}, "run_times": {"this_property": ["Our DFT code, r²SCAN single point (30 atoms, 24 k-points): 10 s on 4 vCPUs (AMD EPYC).", "Our DFT code, HSE06 single point with band energies (30 atoms, 24 k-points, bands at 2 k-points): 3.3 min on 32 vCPUs (Intel Xeon).", "Our DFT code, r²SCAN single point with band energies (30 atoms, 36 k-points, bands at 4 k-points): 7 s on 16 vCPUs (Intel Xeon).", "Our DFT code, r²SCAN DFPT Γ-point phonons, permittivity and Born charges with their ground state (30 atoms, 24 k-points, further k-points of its own for the field's response): 2.8 min on 16 vCPUs (Intel Xeon).", "pydefect, finite-size charge corrections, 24 runs: 1 to 5 s each on 4 vCPUs (AMD EPYC), summing to 78 s.", "Its runs, timed or not, include those on the perfect crystal, and the semilocal search for the defect's structures."]}}